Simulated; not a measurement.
{"subject": "Diffusion of one P adatom on Os(0001)", "series": ["Adatoms on Os(0001), in which the adatom changes", "P adatoms on metals' close-packed faces, in which the substrate's metal changes"], "substrate": "The cell has Os₆₄ and one adatom, in 10.92 × 10.92 Å at 60°, and is 22.0 Å high. It was cut from the hcp crystal (a = 2.731 Å in r²SCAN+rVV10, and r²SCAN+rVV10's c/a of 1.578), with close-packed rows along x, and its lowest 32 atoms are held. The clean slab was relaxed in each semilocal method, also from one random shake, which found nothing lower by over 0.02 eV. No other reconstruction was tried, whatever the real face does.", "method": {"r²SCAN+rVV10": "Plane-wave PAW in the DFT code, with a cutoff of 570 eV (the middle of a smooth one), 3 × 3 k-points centred on Γ, Gaussian smearing of 0.15 eV extrapolated to zero, and a dipole correction. Sites and saddles were run without spin, unless a test of each found a lower magnetic state. Each site and saddle is converged to 0.03 eV/Å on DFT's own forces, and each saddle's DFT curvature along its path is negative or nearly zero, unless a doubt says otherwise. Forces had an SCF tolerance of 1e-6 eV an atom, which is looser than the default. Each energy had the default, and the program's search for lower electronic states.", "PBEsol": "Converged in the same way at its own lattice constant (-0.1%), with a cutoff of 420 eV. Its points began at r²SCAN+rVV10's, and it had no search of its own for other sites or paths.", "RPBE": "Converged in the same way at its own lattice constant (+1.2%), with a cutoff of 420 eV. Its points began at r²SCAN+rVV10's, and it had no search of its own for other sites or paths.", "search": "The learned potential PET-MAD-S v1.6.0 and then PET-OMAD-S v1.0.0, corrected to this case's 12 r²SCAN+rVV10 points, proposed the structures. From 6 unlike places it found 2 sites and traced 2 paths between sites. Exchange with the surface's atoms isn't covered. Every energy here is DFT's, but which sites a saddle joins, and the stability of each point in other directions, rest on that corrected potential.", "left_out": "The energies have no zero-point or thermal part, and no spin–orbit coupling. The cell is neutral, and the surface has no defects but those named."}, "known_errors": ["Against 87 measured barriers on flat faces, mostly of metals, r²SCAN+rVV10's median error is 26% (0.08 eV), more often too high than too low, which misses our mark of 20%. Between cases that share an adatom or a substrate and differ by over 0.1 eV, it has the right order in 169 of 186 pairs, with a mean error of 47% of the mean difference. The measurements have errors too, and those of different laboratories sometimes differ severalfold. On the 67 that all three have, the median errors are 25% in r²SCAN+rVV10, 26% in PBEsol and 19% in RPBE.", "Against 26 measured adsorption energies of metal atoms, nearly all on metals, r²SCAN+rVV10's median error is 26% (0.53 eV; always guessing the measured median gives 15%), and it binds too strongly in 21. That misses our mark of 10%.", "A harder search from other starts, begun on another potential, was made for 24 random cases of this sort. It changed none of 31 barriers by over 0.03 eV, and 2 more had a value in only one of the searches. Rearranged structures are only met by chance, and it met one over 0.1 eV below the usual search's lowest in 1 of those cases. In one its lowest site was 1.6 eV (20%) higher.", "In 15 random cases on flat metals, two more layers with a finer k-mesh and more vacuum changed barriers by a mean of 0.01 eV (2% of their mean size) and at most 0.03 eV, and adsorption energies by a mean of 0.04 eV (1% or less of their mean size) and at most 0.14 eV. In 1 case the larger cell gave no barrier. In one more the two cells' lowest sites were unlike structures, 2.8 eV apart.", "In 11 random cases on flat metals, a wider cell changed barriers by a mean of 0.01 eV (3% of their mean size) and at most 0.07 eV, and adsorption energies by a mean of 0.04 eV (1% of their mean size) and at most 0.11 eV. In one more the two cells' lowest sites were unlike structures, 1.1 eV apart."], "meanings": "An adsorption energy is from the clean slab and the free atom, and is negative where the atom binds. A barrier for hopping is the highest saddle on the lowest route that was found from the adatom's lowest site to a copy of it, less that site's energy. A structure counts as rearranged, and not as a site, if an atom of the slab has left its place, or if the adatom lies over 2 Å below where it would touch the slab from above (by covalent radii).", "energies_eV": {"barrier for hopping, in the easiest direction": {"r²SCAN+rVV10": 0.556, "PBEsol": 0.519, "RPBE": 0.5}, "adsorption energy": {"r²SCAN+rVV10": -5.849, "PBEsol": -6.105, "RPBE": -5.208}}, "agreement_between_methods": ["The barrier for hopping spans 0.056 eV among these 3 methods, or 11% of their mean size.", "The adsorption energy spans 0.897 eV among these 3 methods, or 16% of their mean size.", "They agree on the sign of each energy that more than one of them gives."], "rates_per_second": {"about": "At 25, 100, 250 and 400 °C, for crossing one copy of that saddle from the site that its barrier counts from, by transition-state theory with no tunnelling or recrossing. Every method takes r²SCAN+rVV10's prefactors, which treat the adatom alone, on a held slab, as a quantum harmonic oscillator. The prefactors haven't been checked against measurements, and an error of 0.1 eV in a barrier changes a rate 49-fold at 25 °C and 5.6-fold at 400 °C.", "hopping, in the easiest direction": {"prefactor": "6.6e12, 6.5e12, 6.4e12, 6.4e12 (from vibrations of 7.3, 7.3 and 10.9 THz at the site, and 8.0 and 11.5 THz across the saddle)", "r²SCAN+rVV10": "2.6e3, 2.0e5, 2.8e7, 4.4e8", "PBEsol": "1.1e4, 6.4e5, 6.4e7, 8.3e8", "RPBE": "2.3e4, 1.1e6, 9.8e7, 1.2e9", "fastest_over_slowest": "8.8, 5.7, 3.5, 2.6"}}, "routes_in_r²SCAN+rVV10": {"barrier for hopping, in the easiest direction": "Routes of this height span the whole plane. On the corrected potential one of them has 2 moves, of 1.6 and 1.6 Å, and advances by (2.7, 0.0) Å."}, "sites_and_saddles_in_r²SCAN+rVV10": {"lowest site": {"place": "an hcp hollow (above an atom of the second layer)", "nearest_neighbours_A": "3 Os at 2.34", "height_over_the_clean_slab's_outermost_atom_A": 1.67, "most_displaced_atom_of_the_slab": "Os, by 0.13 Å", "adatom's_Bader_charge_e": -0.15, "adatom's_Hirshfeld_moment_muB": 0.0, "change_in_the_work_function_eV": -0.03, "atoms_around_the_adatom_A": "P 0.00 0.00 0.00; Os -1.47 -0.85 -1.62; Os 1.47 -0.85 -1.62; Os 0.00 1.69 -1.62; Os -2.77 1.60 -1.68; Os 2.77 1.60 -1.68; Os 0.00 -3.20 -1.68; Os 0.00 0.00 -3.78"}, "saddle of the hop": {"energy_over_the_lowest_site_eV": 0.556, "place": "a bridge", "nearest_neighbours_A": "2 Os at 2.29", "height_over_the_clean_slab's_outermost_atom_A": 1.83, "most_displaced_atom_of_the_slab": "Os, by 0.10 Å", "adatom's_Bader_charge_e": -0.11, "adatom's_Hirshfeld_moment_muB": 0.0, "change_in_the_work_function_eV": -0.02, "adatom's_rough_share_of_the_motion_along_the_path": 0.93, "atoms_around_the_adatom_A": "P 0.00 0.00 0.00; Os 0.78 1.21 -1.78; Os -0.66 -1.28 -1.78; Os -1.95 1.13 -1.79; Os 2.17 -1.26 -1.79; Os -0.59 3.52 -1.83; Os -3.34 -1.25 -1.83; Os 0.77 -0.45 -3.92; Os 3.53 1.13 -1.84; Os 0.78 -3.63 -1.84"}, "other site 1": {"energy_over_the_lowest_site_eV": 0.295, "place": "an fcc hollow (above no atom of the second layer)", "nearest_neighbours_A": "3 Os at 2.37", "height_over_the_clean_slab's_outermost_atom_A": 1.83, "most_displaced_atom_of_the_slab": "Os, by 0.06 Å", "adatom's_Bader_charge_e": -0.13, "adatom's_Hirshfeld_moment_muB": 0.0, "change_in_the_work_function_eV": 0.05, "atoms_around_the_adatom_A": "P 0.00 0.00 0.00; Os 1.37 0.79 -1.76; Os -1.37 0.79 -1.76; Os 0.00 -1.58 -1.76; Os 0.00 3.19 -1.83; Os -2.77 -1.60 -1.83; Os 2.77 -1.60 -1.83"}}, "clean_surface": {"work_function_eV": {"r²SCAN+rVV10": 5.48, "PBEsol": 5.47, "RPBE": 5.2}, "top_layer's_d_band_centre_from_the_Fermi_level_eV": {"r²SCAN+rVV10": {"Os": -1.7}}}, "free_atom": {"moment_muB": {"r²SCAN+rVV10": 3.0, "PBEsol": 3.0, "RPBE": 3.0}}, "run_times": ["r²SCAN+rVV10 relaxation of a bulk metal in the DFT code (2 atoms): 18 s on 8 vCPUs (AMD EPYC).", "r²SCAN+rVV10 relaxation of a clean slab (64 atoms): 483 s on 16 vCPUs (AMD EPYC).", "search for sites and paths on the learned potential PET-MAD-S v1.6.0 (65 atoms): 73 s on 8 vCPUs (AMD EPYC).", "r²SCAN+rVV10 single points that steer the search in the DFT code (65 atoms): 25 s on one H100.", "search for sites and paths on the learned potential PET-OMAD-S v1.0.0, corrected to the DFT points so far, 2 runs (65 atoms): 89 to 109 s each on 8 vCPUs (AMD EPYC).", "r²SCAN+rVV10 points that settle a minimum, and its search for lower states, in the DFT code, 2 runs (65 atoms): 41 to 55 s each on one H100.", "r²SCAN+rVV10 points that settle a saddle, and its search for lower states, in the DFT code (65 atoms): 73 s on one H100.", "r²SCAN+rVV10 single point of a clean slab, with the search for lower states, in the DFT code (64 atoms): 1,715 s on 16 vCPUs (Intel Xeon).", "r²SCAN+rVV10 states of a free atom in the DFT code (1 atoms): 82 s on 8 vCPUs (Intel Xeon).", "r²SCAN+rVV10 single points for the adatom's vibrations in the DFT code, 2 runs (65 atoms): 23 to 25 s each on one H100.", "PBEsol relaxation of a bulk metal in the DFT code (2 atoms): 9 s on 8 vCPUs (AMD EPYC).", "PBEsol relaxation of a clean slab, 2 runs (64 atoms): 23 to 319 s each on 16 vCPUs (AMD EPYC).", "PBEsol single point of a clean slab, with the search for lower states, in the DFT code (64 atoms): 318 s on 16 vCPUs (AMD EPYC).", "PBEsol states of a free atom in the DFT code (1 atoms): 12 s on 8 vCPUs (AMD EPYC).", "PBEsol points that settle a minimum, and its search for lower states, in the DFT code, 2 runs (65 atoms): 24 to 31 s each on one H100.", "PBEsol points that settle a saddle, and its search for lower states, in the DFT code (65 atoms): 43 s on one H100.", "RPBE relaxation of a bulk metal in the DFT code (2 atoms): 9 s on 8 vCPUs (AMD EPYC).", "RPBE relaxation of a clean slab, 2 runs (64 atoms): 32 to 323 s each on 16 vCPUs (AMD EPYC).", "RPBE single point of a clean slab, with the search for lower states, in the DFT code (64 atoms): 361 s on 16 vCPUs (AMD EPYC).", "RPBE states of a free atom in the DFT code (1 atoms): 13 s on 8 vCPUs (AMD EPYC).", "RPBE points that settle a minimum, and its search for lower states, in the DFT code, 2 runs (65 atoms): 23 to 30 s each on one H100.", "RPBE points that settle a saddle, and its search for lower states, in the DFT code (65 atoms): 36 s on one H100."]}